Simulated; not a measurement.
{"formula": "LiLa2Ge4Si2", "space_group": "Cmmm", "property": "orbital make-up of the electronic states", "method": {"name": "r²SCAN, with Löwdin's projections of the states", "program": "our DFT code", "known_error": "In our tests on 61 crystals, our DFT code and VASP agreed within 0.05 eV on a centre and 1 point on a share nine times in ten, but another choice of orbitals often changes a share by 10 to 60% of itself, and typically moves a centre by 0.1 eV, or by 0.3 for an early metal's d and 0.7 for a metal's p."}, "notes": ["Our DFT code projects the states on free atoms' orbitals, made orthogonal by Löwdin's method, and our own script averages over energy, so counts and shares are approximate.", "A shell's centre is the mean energy of the middle 80% of its filled states, over all its element's atoms, and its marks are the means around their 10% and 90% points. Its count includes its share of the bonds, so a formally empty shell has one too.", "Energies are from the Fermi level, and states are counted down to −12 eV, or −17 for La 5d, Ge 4s, Ge 4p and Si 3p. A shell may have gaps between its marks, so its centre is a mean and needn't be a level. Weight in a distant band can pull a mark far out, and the centre too.", "Densities of states are of both spins, and are converged to about 5%, except beside narrow peaks and in dips. Those at the Fermi level are averaged over about 0.1 eV, so beside a steep edge they take in its tail.", "The rest of the states lies in shells that aren't named, such as most elements' outer s, or in no orbital, as between the atoms. Most metals' empty p shells aren't projected on, so their neighbours' counts and shares take in part of that weight.", "The d shell of La is wide enough to take in part of the neighbours' states, so its weight in the filled states and at the Fermi level can be too high.", "The f shell of La is empty in the free atom, so its count is mixed in from other states, and its weight in the filled states and at the Fermi level depends much on the projection."], "values": {"filled_shells": {"La 5d": {"electrons_per_atom": 2.2, "centre_eV": -2.52, "lower_mark_eV": -7.8, "upper_mark_eV": -0.6}, "La 4f": {"electrons_per_atom": 0.2, "centre_eV": -1.55, "lower_mark_eV": -5.2, "upper_mark_eV": -0.3}, "Ge 4s": {"electrons_per_atom": 1.5, "centre_eV": -8.19, "lower_mark_eV": -10.8, "upper_mark_eV": -3.9}, "Ge 4p": {"electrons_per_atom": 2.6, "centre_eV": -2.88, "lower_mark_eV": -8.0, "upper_mark_eV": -0.8}, "Si 3p": {"electrons_per_atom": 2.8, "centre_eV": -2.54, "lower_mark_eV": -6.8, "upper_mark_eV": -0.8}}, "states_at_the_fermi_level_per_eV_per_atom": 0.27, "mean_states_per_eV_per_atom_in_ranges_from_the_fermi_level": {"−1.5 to 0 eV": 0.49, "−0.3 to 0 eV": 0.3, "0 to 0.3 eV": 0.26, "0 to 1.5 eV": 0.38}, "shares_at_the_fermi_level_percent": {"Ge 4p": 48, "La 5d": 22, "Si 3p": 14, "La 4f": 6, "Ge 4s": 4, "the rest": 6}, "states_at_the_fermi_level_per_eV_per_atom_of_its_element": {"La 5d": 0.27, "La 4f": 0.069, "Ge 4s": 0.027, "Ge 4p": 0.3, "Si 3p": 0.18}}, "structure": {"cell": {"a": 4.083, "b": 22.161, "c": 4.263}, "sites": [["Li", "2a", 0, 0, 0], ["La", "4i", 0, 0.1652, 0], ["Ge", "4i", 0, 0.4415, 0], ["Ge", "4j", 0, 0.0587, 0.5], ["Si", "4j", 0, 0.28, 0.5]], "relaxed_in": "r²SCAN", "starting_structure": "a measured one from the Crystallography Open Database"}, "ground_state": {"method": "r²SCAN", "program": "our DFT code", "energy_above_hull_meV_per_atom": 185, "magnetic_order": "none"}, "notes_on_the_results": {"notes": ["Within 1.5 eV of the Fermi level the density of states, per eV and atom and averaged over about 0.1 eV, is highest (0.75) at −1.40 eV. Within 1.5 eV of the Fermi level it is lowest (0.23) at +0.05 eV."]}, "run_times": {"this_property": ["Our DFT code, r²SCAN single point with density of states (9 atoms, 648 k-points, 16×16×16 k-mesh for the density of states): 44 s on 16 vCPUs (AMD EPYC)."]}}